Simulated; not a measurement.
{"formula": "Y4PtAg3", "space_group": "P4/mmm", "property": "orbital make-up of the electronic states", "method": {"name": "r²SCAN, with Löwdin's projections of the states", "program": "our DFT code", "known_error": "In our tests on 61 crystals, our DFT code and VASP agreed within 0.05 eV on a centre and 1 point on a share nine times in ten, but another choice of orbitals often changes a share by 10 to 60% of itself, and typically moves a centre by 0.1 eV, or by 0.3 for an early metal's d and 0.7 for a metal's p."}, "notes": ["Our DFT code projects the states on free atoms' orbitals, made orthogonal by Löwdin's method, and our own script averages over energy, so counts and shares are approximate.", "A shell's centre is the mean energy of the middle 80% of its filled states, over all its element's atoms, and its marks are the means around their 10% and 90% points. Its count includes its share of the bonds, so a formally empty shell has one too.", "Energies are from the Fermi level, and states are counted down to −12 eV, or −17 for Y 4d. A shell may have gaps between its marks, so its centre is a mean and needn't be a level. Weight in a distant band can pull a mark far out, and the centre too.", "Densities of states are of both spins, and are converged to about 5%, except beside narrow peaks and in dips. Those at the Fermi level are averaged over about 0.1 eV, so beside a steep edge they take in its tail.", "The rest of the states lies in shells that aren't named, such as most elements' outer s, or in no orbital, as between the atoms. Most metals' empty p shells aren't projected on, so their neighbours' counts and shares take in part of that weight.", "The d shell of Y is wide enough to take in part of the neighbours' states, so its weight in the filled states and at the Fermi level can be too high.", "These states are calculated without spin–orbit coupling, which would split Pt 5d."], "structure": {"cell": {"a": 3.577, "c": 14.441}, "sites": [["Y", "2g", 0, 0, 0.1152], ["Y", "2g", 0, 0, 0.3725], ["Pt", "1c", 0.5, 0.5, 0], ["Ag", "1d", 0.5, 0.5, 0.5], ["Ag", "2h", 0.5, 0.5, 0.2469]], "relaxed_in": "r²SCAN", "starting_structure": "a calculated one from the Alexandria database"}, "values": {"filled_shells": {"Y 4d": {"electrons_per_atom": 2.1, "centre_eV": -2.16, "lower_mark_eV": -5.2, "upper_mark_eV": -0.3}, "Pt 5d": {"electrons_per_atom": 9.0, "centre_eV": -3.42, "lower_mark_eV": -4.2, "upper_mark_eV": -2.3}, "Ag 4d": {"electrons_per_atom": 9.7, "centre_eV": -5.24, "lower_mark_eV": -5.6, "upper_mark_eV": -4.7}}, "states_at_the_fermi_level_per_eV_per_atom": 0.62, "mean_states_per_eV_per_atom_in_ranges_from_the_fermi_level": {"−1.5 to 0 eV": 0.54, "−0.3 to 0 eV": 0.71, "0 to 0.3 eV": 0.58, "0 to 1.5 eV": 0.8}, "shares_at_the_fermi_level_percent": {"Y 4d": 63, "Pt 5d": 5, "Ag 4d": 4, "the rest": 29}, "states_at_the_fermi_level_per_eV_per_atom_of_its_element": {"Y 4d": 0.78, "Pt 5d": 0.22, "Ag 4d": 0.064}}, "ground_state": {"method": "r²SCAN", "program": "our DFT code", "energy_above_hull_meV_per_atom": 19, "magnetic_order": "none"}, "notes_on_the_results": {"notes": ["Within 1.5 eV of the Fermi level the density of states, per eV and atom and averaged over about 0.1 eV, is highest (1.26) at +0.70 eV. Within 1.5 eV of the Fermi level it is lowest (0.23) at the lower end of that range."]}, "run_times": {"this_property": ["Our DFT code, r²SCAN single point with density of states (8 atoms, 300 k-points, 1,620-point k-mesh for the density of states): 14 s on 16 vCPUs (AMD EPYC)."]}}